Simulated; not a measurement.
{"formula": "Ba4AsSBr2", "space_group": "P2/m", "property": "orbital make-up of the electronic states", "method": {"name": "r²SCAN+rVV10, with Löwdin's projections of the states", "program": "our DFT code", "known_error": "In our tests on 61 crystals, our DFT code and VASP agreed within 0.05 eV on a centre and 1 point on a share nine times in ten, but another choice of orbitals often changes a share by 10 to 60% of itself, and typically moves a centre by 0.1 eV, or by 0.3 for an early metal's d and 0.7 for a metal's p."}, "notes": ["Our DFT code projects the states on free atoms' orbitals, made orthogonal by Löwdin's method, and our own script averages over energy, so counts and shares are approximate.", "A shell's centre is the mean energy of the middle 80% of its filled states, over all its element's atoms, and its marks are the means around their 10% and 90% points. Its count includes its share of the bonds, so a formally empty shell has one too.", "Energies are from the Fermi level, and states are counted down to −17 eV. A shell may have gaps between its marks, so its centre is a mean and needn't be a level. Weight in a distant band can pull a mark far out, and the centre too.", "Densities of states are of both spins, and are converged to about 5%, except beside narrow peaks and in dips. Those at the Fermi level are averaged over about 0.1 eV, so beside a steep edge they take in its tail.", "The rest of the states lies in shells that aren't named, such as most elements' outer s, or in no orbital, as between the atoms. Most metals' empty p shells aren't projected on, so their neighbours' counts and shares take in part of that weight.", "The empty d shell of Ba is projected on for the shares, and not for the counts.", "The d shell of Ba is wide enough to take in part of the neighbours' states, so its weight at the Fermi level can be too high.", "These states are calculated without spin–orbit coupling, which would split Ba 5p and Br 4p."], "values": {"filled_shells": {"Ba 5p": {"electrons_per_atom": 5.9, "centre_eV": -14.71, "lower_mark_eV": -15.1, "upper_mark_eV": -14.2}, "As 4s": {"electrons_per_atom": 1.8, "centre_eV": -10.05, "lower_mark_eV": -11.7, "upper_mark_eV": -10.0}, "As 4p": {"electrons_per_atom": 5.0, "centre_eV": -2.17, "lower_mark_eV": -3.0, "upper_mark_eV": -1.9}, "S 3p": {"electrons_per_atom": 5.4, "centre_eV": -3.99, "lower_mark_eV": -4.3, "upper_mark_eV": -3.9}, "Br 4p": {"electrons_per_atom": 5.8, "centre_eV": -6.11, "lower_mark_eV": -6.4, "upper_mark_eV": -5.9}}, "states_at_the_fermi_level_per_eV_per_atom": 0.3, "mean_states_per_eV_per_atom_in_ranges_from_the_fermi_level": {"−1.5 to 0 eV": 0.083, "−0.3 to 0 eV": 0.26, "0 to 0.3 eV": 0.42, "0 to 1.5 eV": 0.6}, "shares_at_the_fermi_level_percent": {"Ba 5d": 91, "Br 4p": 2, "As 4p": 2, "S 3p": 1, "the rest": 5}, "states_at_the_fermi_level_per_eV_per_atom_of_its_element": {"Ba 5d": 0.54, "As 4s": 0.0, "As 4p": 0.038, "S 3p": 0.019, "Br 4p": 0.021}}, "structure": {"cell": {"a": 8, "b": 4.651, "c": 8.117, "beta": 109.39}, "sites": [["Ba", "2m", 0.2598, 0, 0.7771], ["Ba", "2n", 0.2432, 0.5, 0.2255], ["As", "1a", 0, 0, 0], ["S", "1e", 0.5, 0.5, 0], ["Br", "1f", 0, 0.5, 0.5], ["Br", "1g", 0.5, 0, 0.5]], "relaxed_in": "r²SCAN+rVV10", "starting_structure": "a calculated one from the Alexandria database"}, "ground_state": {"method": "r²SCAN+rVV10", "program": "our DFT code", "energy_above_hull_meV_per_atom": 0, "magnetic_order": "none"}, "notes_on_the_results": {"notes": ["Within 1.5 eV of the Fermi level the density of states, per eV and atom and averaged over about 0.1 eV, is highest (0.87) at the upper end of that range. Unaveraged, it is under 0.002, as in a gap or a very light band, from about −1.74 to −0.69 eV."]}, "run_times": {"this_property": ["Our DFT code, r²SCAN+rVV10 single point with density of states, 2 runs (8 atoms, 200 k-points, 1,134-point k-mesh for the density of states): 21 to 50 s each on 16 vCPUs.", "Of these, the runs added for the analysis of the shells (methods run: r²SCAN+rVV10) used 13 vCPU-minutes.", "Of these, the runs added for the analysis of the Fermi level (methods run: r²SCAN+rVV10) used 5.6 vCPU-minutes.", "A calculation may also rest on runs that weren't added for it."]}}